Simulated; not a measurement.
{"series": "Exchange of hydroxide, oxide or water for C₇H₆O₂, to give M(IV) with 1 × benzoate, at a net charge of 0", "what_changes": "the element M", "about": "These values are gathered from the members' own records, and the series may have further members that aren't given here. A pair of members is compared in the methods that have both. The methods disagree on it if two put it in opposite orders, each by more than any stated margin, and it's otherwise too close to tell if one is within that margin. Signs are counted likewise. A percentage is null where the mean size is within the margin. Agreement between methods doesn't show that they're right.", "quantities": [{"quantity": "log₁₀ K of exchange, with 12 outer waters", "methods_and_checks": ["Single points in def2-TZVPD and SMD water, with any CCSD(T) in a local approximation (DLPNO) and near its basis limit, on B3LYP-D4's structures and vibrations of the lowest forms that a learned potential proposed, at 25 °C. Any CCSD(T) has ωB97M-V's outer waters. All methods share their arrangements, which scatter by about 6 kJ/mol a solute, so small differences between members may be chance. We found too few measured constants of this sort to check it. As a rough guide, this is the check of our binding constants. Against 553 binding constants that were measured, or follow from measured constants, ωB97M-V's values with 12 outer waters were 2.5 powers of ten off on average (50% of their mean size), with a mean error of +1.8."], "members": [{"member": "Ti", "note": "[Ti(OH)₄(H₂O)₂] + C₇H₆O₂ ⇌ [Ti(C₇H₅O₂)(OH)₃(H₂O)₂] + H₂O.", "ωB97M-V": 7.6, "PBE0-D3(BJ)": 7.2, "r²SCAN-D4": 6.9}, {"member": "Zr", "note": "[Zr(OH)₄(H₂O)₂] + C₇H₆O₂ ⇌ [Zr(C₇H₅O₂)(OH)₃(H₂O)₂] + H₂O.", "ωB97M-V": 3.6, "PBE0-D3(BJ)": 3.5, "r²SCAN-D4": 3.1}, {"member": "Hf", "note": "[Hf(OH)₄(H₂O)₂] + C₇H₆O₂ ⇌ [Hf(C₇H₅O₂)(OH)₃(H₂O)₂] + H₂O.", "ωB97M-V": 7.1, "PBE0-D3(BJ)": 5.4, "r²SCAN-D4": 6.6}], "agreement": {"margin": 0.5, "all methods": {"on_each_member's_sign": {"agree": 3, "disagree": 0}, "on_each_pair's_order": {"agree": 2, "disagree": 0, "too_close_to_tell": 1}}, "PBE0-D3(BJ) against ωB97M-V": {"on_each_member's_sign": {"agree": 3, "disagree": 0}, "on_each_pair's_order": {"agree": 2, "disagree": 0, "too_close_to_tell": 1}, "mean_difference": -0.733, "mean_absolute_difference_as_percent_of_the_mean_size": 12.0, "mean_absolute_difference_in_changes_between_members_as_percent_of_their_mean_size": 40.0}, "r²SCAN-D4 against ωB97M-V": {"on_each_member's_sign": {"agree": 3, "disagree": 0}, "on_each_pair's_order": {"agree": 2, "disagree": 0, "too_close_to_tell": 1}, "mean_difference": -0.567, "mean_absolute_difference_as_percent_of_the_mean_size": 9.3, "mean_absolute_difference_in_changes_between_members_as_percent_of_their_mean_size": 5.0}}}, {"quantity": "log₁₀ K of exchange, with no outer waters", "methods_and_checks": ["Single points in def2-TZVPD and SMD water, with any CCSD(T) in a local approximation (DLPNO) and near its basis limit, on B3LYP-D4's structures and vibrations of the lowest forms that a learned potential proposed, at 25 °C. Each species' form was chosen by ωB97M-V, allowing for outer waters, and so needn't be its lowest without them, or in another method. We found too few measured constants of this sort to check it. As a rough guide, this is the check of our binding constants. Against 553 binding constants that were measured, or follow from measured constants, ωB97M-V's values with no outer waters were 9.3 powers of ten off on average (185% of their mean size), with a mean error of +9.3."], "members": [{"member": "Ti", "note": "[Ti(OH)₄(H₂O)₂] + C₇H₆O₂ ⇌ [Ti(C₇H₅O₂)(OH)₃(H₂O)₂] + H₂O.", "ωB97M-V": 5.1, "PBE0-D3(BJ)": 5.8, "r²SCAN-D4": 5.6, "LC-ωPBE-D3(BJ)": 5.8}, {"member": "Zr", "note": "[Zr(OH)₄(H₂O)₂] + C₇H₆O₂ ⇌ [Zr(C₇H₅O₂)(OH)₃(H₂O)₂] + H₂O.", "ωB97M-V": 5.6, "PBE0-D3(BJ)": 6.4, "r²SCAN-D4": 6.2, "LC-ωPBE-D3(BJ)": 6.4}, {"member": "Hf", "note": "[Hf(OH)₄(H₂O)₂] + C₇H₆O₂ ⇌ [Hf(C₇H₅O₂)(OH)₃(H₂O)₂] + H₂O.", "ωB97M-V": 4.5, "PBE0-D3(BJ)": 3.5, "r²SCAN-D4": 4.4, "LC-ωPBE-D3(BJ)": 4.1}], "agreement": {"margin": 0.5, "all methods": {"on_each_member's_sign": {"agree": 3, "disagree": 0}, "on_each_pair's_order": {"agree": 2, "disagree": 0, "too_close_to_tell": 1}}, "PBE0-D3(BJ) against ωB97M-V": {"on_each_member's_sign": {"agree": 3, "disagree": 0}, "on_each_pair's_order": {"agree": 2, "disagree": 0, "too_close_to_tell": 1}, "mean_difference": 0.167, "mean_absolute_difference_as_percent_of_the_mean_size": 16.4, "mean_absolute_difference_in_changes_between_members_as_percent_of_their_mean_size": 163.6}, "r²SCAN-D4 against ωB97M-V": {"on_each_member's_sign": {"agree": 3, "disagree": 0}, "on_each_pair's_order": {"agree": 2, "disagree": 0, "too_close_to_tell": 1}, "mean_difference": 0.333, "mean_absolute_difference_as_percent_of_the_mean_size": 7.9, "mean_absolute_difference_in_changes_between_members_as_percent_of_their_mean_size": 63.6}, "LC-ωPBE-D3(BJ) against ωB97M-V": {"on_each_member's_sign": {"agree": 3, "disagree": 0}, "on_each_pair's_order": {"agree": 2, "disagree": 0, "too_close_to_tell": 1}, "mean_difference": 0.367, "mean_absolute_difference_as_percent_of_the_mean_size": 12.5, "mean_absolute_difference_in_changes_between_members_as_percent_of_their_mean_size": 109.1}}}, {"quantity": "the product's shortest bond from the centre to that ligand, in Å", "methods_and_checks": ["B3LYP-D4 in C-PCM water, with no outer waters. Each species' form was chosen by ωB97M-V, allowing for outer waters, and so needn't be its lowest without them, or in another method."], "members": [{"member": "Ti", "note": "In [Ti(C₇H₅O₂)(OH)₃(H₂O)₂].", "B3LYP-D4": 2.018}, {"member": "Zr", "note": "In [Zr(C₇H₅O₂)(OH)₃(H₂O)₂].", "B3LYP-D4": 2.162}, {"member": "Hf", "note": "In [Hf(C₇H₅O₂)(OH)₃(H₂O)₂].", "B3LYP-D4": 2.325}]}]}